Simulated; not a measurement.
{"formula": "Mg14ZnAlO16", "space_group": "Pmmm", "property": "optical response and colour of a metal", "method": {"name": "r²SCAN", "program": "dft", "known_error": "In our tests on 21 metals, its reflectance near 633 nm missed the measured one by 4 percentage points in the median, but by 19 to 28 in copper, TiN and AuAl₂, and in an earlier test by 38 in VN."}, "notes": ["The spectrum is that of independent particles, without local fields or spin–orbit coupling. The free electrons' damping isn't calculated, but taken as 0.1 eV. The transitions between bands are smeared by 0.1 eV, and their lifetimes, which would smooth peaks and dips, are left out.", "A reflectance is a flat surface's at normal incidence, and the colour is that of its mirror reflection in daylight. They and ε are means over polarisations. The film is free-standing and has that mean ε, and the sunlight is AM1.5G. The sphere is far smaller than the wavelength, and a value for a range is a mean over photon energy. The dip is the lowest clear local minimum from 390 to 750 nm, and its place is only rough.", "The lowest plasmon is taken as the first energy at which ε₁ rises through zero with an ε₂ under 2, or under 5 if that zero is sharp. The strongest peak of energy loss can lie far higher."], "caution": "Some of these results are doubtful; see the notes after them.", "values": {"unscreened_plasma_energy_of_free_electrons_eV": 1.55, "least_unscreened_plasma_energy_over_polarisations_eV": 0.24, "polarisation_of_plasmon_and_onset": "along a", "lowest_plasmon_eV": 1.5, "interband_onset_eV": 6.77, "width_of_clear_window_above_plasmon_eV": 5.27, "reflectance_percent": {"450 nm": 4, "550 nm": 3, "633 nm": 19, "650 nm": 20}, "permittivity_at_633_nm": {"ε1": 0.26, "ε2": 2.4}, "dip_in_reflectance": {"wavelength_nm": 550, "reflectance_percent": 3}, "interband_ε2": {"0.5 eV": 0.0, "0.75 eV": 0.0, "1 eV": 0.0, "1.25 eV": 0.0, "1.5 eV": 1.2, "2 eV": 1.7, "3 eV": 0.21, "5 eV": 0.03}, "colour_CIELAB": {"L*": 28, "a*": 28, "b*": 6, "C*": 29}, "sunlight_absorbed_by_an_opaque_piece_percent": 79, "daylight_through_a_10_nm_film_percent": 91, "width_of_hyperbolic_range_eV": 1.14, "absorption_of_a_small_sphere_in_water_um2_per_um3": {"400 to 700 nm": 6.8, "700 to 1350 nm": 11}, "mean_interband_ε2_from_800_to_2500_nm": 0.15}, "structure": {"cell": {"a": 4.202, "b": 8.471, "c": 8.507}, "sites": [["Mg", "1a", 0, 0, 0], ["Mg", "1c", 0, 0, 0.5], ["Mg", "2o", 0.5, 0.2493, 0], ["Mg", "2p", 0.5, 0.2496, 0.5], ["Mg", "2s", 0.5, 0, 0.2488], ["Mg", "2t", 0.5, 0.5, 0.2483], ["Mg", "4u", 0, 0.25, 0.2472], ["Zn", "1e", 0, 0.5, 0], ["Al", "1g", 0, 0.5, 0.5], ["O", "1b", 0.5, 0, 0], ["O", "1d", 0.5, 0, 0.5], ["O", "1f", 0.5, 0.5, 0], ["O", "1h", 0.5, 0.5, 0.5], ["O", "2m", 0, 0.2344, 0], ["O", "2n", 0, 0.2628, 0.5], ["O", "2q", 0, 0, 0.257], ["O", "2r", 0, 0.5, 0.2854], ["O", "4v", 0.5, 0.2508, 0.2515]], "relaxed_in": "r²SCAN", "starting_structure": "a calculated one from the Alexandria database"}, "ground_state": {"method": "r²SCAN", "program": "dft", "energy_above_hull_meV_per_atom": 110, "magnetic_order": "none"}, "notes_on_the_results": {"notes": ["The free electrons' plasma energy is 1.55 eV (2.7 along a, 0.2 along b and 0.3 along c). The plasmon is given for light polarised along a, where the crystal conducts best. With the transitions between bands, the lowest plasmon lies at 1.50 eV, where that polarisation's ε₁ rises through zero and ε₂, with the free electrons' part, is 0.22. By axis, the lowest plasmons are: 1.50 eV along a, none under 8 eV (a zero at 1.96 eV is too damped) along b and 2.03 eV along c.", "Up to 8 eV, the mean ε₂ of the transitions between bands has a local peak of 4.5 at 1.8 eV. For light polarised along a, the ε₂ of the transitions between bands first reaches 1 at 6.77 eV. It stays under 1 from the plasmon up to 6.77 eV, which is a clear window of 5.27 eV.", "At 633 nm, by axis, ε is 1.2 + 0.23i along a, 0.01 + 4.3i along b and −0.46 + 2.7i along c. Depending on the polarisation, it reflects 1% along a, 29% along b and 27% along c, a contrast of 28 points.", "Between 0.5 and 5 eV, a small sphere of it in water absorbs with its most prominent peak at 1.03 eV, where its cross-section for each volume is 58 μm² per μm³ and ε is −3.5 + 0.64i for the polarisation that absorbs most. The sphere's plasmon needs ε₁ near −3.5 and a small ε₂.", "From 0.3 eV, the lowest energy that is looked at, to 1.44 eV the crystal is hyperbolic: ε₁ is negative for one polarisation and positive for another, and in both larger in size than ε₂. The loss matters least at 0.87 eV, where ε is −6.1 + 1.1i along a, 4.2 + 0.01i along b and 4.7 + 0.01i along c. Its upper end is set by the negative ε₁, and just beyond it ε is −0.23 + 0.23i along a.", "Its free electrons move almost only along one direction. Such a metal often opens a gap by a Peierls distortion, which needs a larger cell or less symmetry than the relaxation allows.", "The remaining notes are on the crystal's structure and ground state.", "Learned potentials relaxed some other structures of this formula and put them higher, and DFT didn't calculate them, so one may still be lower.", "The ground state's Fermi level lies about 1.3 eV above a gap of about 3.8 eV, with 1 electron between them for every 32 atoms."]}, "run_times": {"this_property": ["r²SCAN single point with independent-particle optics (32 atoms, 192 k-points, 96-point k-mesh for the optics, 230 bands, k·p interpolation between the k-points): 50 s on 16 vCPUs (AMD EPYC)."]}}